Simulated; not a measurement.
{"formula": "Li3Cu4F12", "space_group": "Im-3", "property": "plasma frequency and Fermi velocity", "method": {"name": "r²SCAN", "program": "The DFT code and BoltzTraP2 26.3.1", "known_error": "In our tests on 28 metals, its plasma frequencies missed the measured ones by 13% in the median and were mostly too high, most of all in the magnets Fe and FeSn, at 1.7 and 2.6 times the measured."}, "notes": ["BoltzTraP2 interpolated the bands from 396 irreducible k-points. The sums over the Fermi surface are at 300 K, without spin–orbit coupling. The plasma frequency is Drude's, unscreened. All electrons are taken to have one mean free path λ, which isn't calculated. Correlations that make electrons heavier are left out.", "These are the figures of the magnetic order that is given, and can change much with that order.", "The remaining notes are on the crystal's structure and ground state.", "Without a U, r²SCAN can turn an insulating oxide or halide with moments into a metal.", "r²SCAN can give a metal moments that are too large, or that the real one lacks, and can choose the wrong order."], "caution": "The crystal's structure or ground state is in some doubt; see the notes after the results.", "structure": {"cell": {"a": 7.412}, "sites": [["Li", "6b", 0, 0.5, 0.5], ["Cu", "8c", 0.25, 0.25, 0.25], ["F", "24g", 0, 0.1868, 0.3131]], "relaxed_in": "r²SCAN", "starting_structure": "a calculated one from the Alexandria database"}, "values": {"plasma_frequency_eV": 2.01, "rms_fermi_velocity_1e5_m_per_s": 2.57, "resistivity_times_mean_free_path_1e-16_ohm_m2": 32.4, "spin_polarisation_of_current_percent": -100}, "ground_state": {"method": "r²SCAN", "program": "dft", "energy_above_hull_meV_per_atom": 37, "magnetic_order": "ferromagnetic", "kind_of_order_is_decided_in_this_method": false}, "notes_on_the_results": {"notes": ["The mean plasma frequency is 0.00 eV for the majority spin and 2.01 eV for the minority spin, which add in squares. In these sums the two spins have 0.00 and 0.25 states per eV and atom. With one relaxation time, the current's spin polarisation is 100%, in favour of the minority spin.", "The remaining notes are on the crystal's structure and ground state.", "The magnetic order is undecided, since the lowest states are too close to rank with confidence.", "The Cu ions lie on a symmetry axis and, by a rough count from the net moment, may have their d level partly filled, and no run started from a Jahn–Teller distortion that alternates from ion to ion. So r²SCAN could have missed a gap that needs such a distortion, or an order of the orbitals or charges."]}, "run_times": {"this_property": ["r²SCAN single point with band energies, 7 runs (19 atoms, 8×8×8 k-mesh, spin-polarised): from 8 s (bands at 61 k-points) to 51 s (bands at 320 k-points) on 16 vCPUs, summing to 3.0 min.", "BoltzTraP2, band interpolation and Boltzmann transport, 4 runs (19 atoms, 8 bands): from 4 s (35 irreducible k-points) to 4 s (396 irreducible k-points) on 4 vCPUs (AMD EPYC), summing to 16 s.", "Together these used 49 vCPU-minutes."]}}